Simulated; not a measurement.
{"formula": "Cu3PSe4", "space_group": "I-42m", "property": "point defect", "of": {"defect": "Se vacancy"}, "method": {"name": "HSE06 supercell at one k-point, with the atoms held where r²SCAN left them after a search in PBEsol, and corrected for its size", "program": "VASP 6.6.1, with our DFT code for the band gap and the permittivities, and pydefect 0.10.1 for the correction", "known_error": "Seven anion vacancies' levels were 0.5 eV from measured ones on average."}, "notes": ["VASP then ran HSE06 on one of the defect's structures and on the perfect cell, with the atoms held. Those are the states that were stable in r²SCAN or might become so, and the hybrid hasn't tested any other charge. The valence-band top is the perfect cell's highest level, moved by r²SCAN's step from its k-point to the true top, and the gap of 1.0 eV is HSE06's by our DFT code.", "The remaining notes are on the crystal's structure and ground state.", "r²SCAN puts Cu's and Ag's filled d levels too high, so such a compound's gap is typically 0.6 to 1.1 eV too narrow, and can close."], "caution": "Some of these results are doubtful; see the notes after them.", "values": {"host_band_gap_eV": 0.95, "stable_charges": [0], "further_charges_may_be_stable": true, "transition_levels": []}, "structure": {"cell": {"a": 5.497, "c": 10.826}, "sites": [["Cu", "2a", 0, 0, 0], ["Cu", "4d", 0, 0.5, 0.25], ["P", "2b", 0, 0, 0.5], ["Se", "8i", 0.239, 0.239, 0.3767]], "relaxed_in": "r²SCAN", "starting_structure": "a calculated one from the Open Quantum Materials Database"}, "ground_state": {"method": "r²SCAN", "program": "our DFT code", "energy_above_hull_meV_per_atom": 0, "magnetic_order": "none"}, "notes_on_the_results": {"notes": ["Charges from +2 to 0 were calculated, in a supercell of 48 atoms whose images lie 10.2 Å apart. There, at one mean-value k-point, away from Γ, VASP relaxed six defect structures with PBEsol, and then, with r²SCAN, the best at each charge that the defect held. A relaxation stops, often at its first step in the second functional, once it is predicted to gain under 4 meV more in the first or 8 meV in the second, and that gain is counted. One that runs out of steps may have up to 50 meV left. The size correction (after Kumagai and Oba) uses a static permittivity of 14.1 to 14.2 by axis, from our DFT code's perturbation theory with r²SCAN. That functional gives this crystal a direct gap of only 0.28 eV, so the permittivity is a rough one, from a coarse k-mesh that avoids the points of high symmetry.", "The defect is neutral at every Fermi level, with no level found in the gap. No positive state was found to be stable in the gap. No negative state was found to be stable in the gap.", "Counting from the valence-band top, the study from r²SCAN's energies, in the same gap, has no level in the gap.", "At a charge of 0, its nearest P (at first 2.29 Å away) moves about 0.25 Å inwards, and its 3 nearest Cu (at first 2.38 to 2.43 Å away) move about 0.65 Å outwards.", "No run was made at a negative charge, since the search stops where PBEsol shows no level of the defect's own for more electrons, so such a state isn't ruled out.", "Another form of this crystal is 4 meV per atom lower, so this one may be unstable to a distortion that this supercell can't hold."]}, "run_times": {"this_property": ["Our DFT code, r²SCAN single point (8 atoms, 75 k-points): 7 s on 4 vCPUs (AMD EPYC).", "Our DFT code, HSE06 single point with band energies (8 atoms, 5×5×5 k-mesh, bands at 3 k-points): 78 s on 16 vCPUs (AMD EPYC).", "Our DFT code, HSE06 single point (8 atoms, 5×5×5 k-mesh): 36 s on 16 vCPUs (AMD EPYC).", "Our DFT code, r²SCAN single point with band energies (8 atoms, 147 k-points, bands at 4 k-points): 11 s on 4 vCPUs (AMD EPYC).", "Our DFT code, r²SCAN DFPT permittivity and Born charges with their ground state (8 atoms, 75 k-points): 13 min on 4 vCPUs (AMD EPYC).", "Our DFT code, r²SCAN DFPT Γ-point phonons with their ground state (8 atoms, 75 k-points): 15 min on 16 vCPUs (AMD EPYC).", "pydefect, finite-size charge corrections, 3 runs: 2 s each on 4 vCPUs (Intel Xeon), summing to 6 s.", "Its runs, timed or not, include those on the perfect crystal, and the semilocal search for the defect's structures."]}}